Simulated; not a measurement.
{"formula": "SrCoAl6", "space_group": "P4/mmm", "property": "electric field gradients and quadrupole couplings", "method": {"name": "r²SCAN", "program": "dft", "known_error": "In our tests on 74 crystals, 83 quadrupole couplings of various elements lay typically 10% from the measured ones, and within 25% four times in five, though small ones can be far off."}, "notes": ["The gradients are for atoms at rest. Vzz is the tensor's principal value of largest size. A coupling is the size of eQVzz/h, for the isotope's tabulated quadrupole moment Q (Stone, IAEA, INDC(NDS)-0833, 2021). A site's number counts its element's sites in the structure's order.", "The remaining notes are on the crystal's structure and ground state.", "r²SCAN puts the magnetic metals Cr, Fe and Co too low in energy beside many of their compounds, so one that has been made can seem unstable, most of all where that element is among its competing phases."], "caution": "Some of these results are doubtful; see the notes after them.", "structure": {"cell": {"a": 4.204, "c": 8.56}, "sites": [["Sr", "1a", 0, 0, 0], ["Co", "1b", 0, 0, 0.5], ["Al", "2h", 0.5, 0.5, 0.151], ["Al", "4i", 0, 0.5, 0.3474]], "relaxed_in": "r²SCAN", "starting_structure": "a guess, made by putting other elements into a known structure and scaling its cell"}, "values": {"sites": {"Sr": {"Vzz_1e21_V_per_m2": 4.93, "asymmetry": 0.0, "isotope": "87Sr", "quadrupole_coupling_size_MHz": 36.4, "highest_NQR_line_MHz": 6.06}, "Co": {"Vzz_1e21_V_per_m2": 0.6, "asymmetry": 0.0, "isotope": "59Co", "quadrupole_coupling_size_MHz": 6.12, "highest_NQR_line_MHz": 1.31}, "Al1": {"Vzz_1e21_V_per_m2": -1.01, "asymmetry": 0.0, "Vzz_axis": "along c (towards a neighbouring Al)", "isotope": "27Al", "quadrupole_coupling_size_MHz": 3.57, "highest_NQR_line_MHz": 1.07}, "Al2": {"Vzz_1e21_V_per_m2": 2.19, "asymmetry": 0.21, "Vzz_axis": "at right angles to c", "isotope": "27Al", "quadrupole_coupling_size_MHz": 7.76, "highest_NQR_line_MHz": 2.31}}}, "ground_state": {"method": "r²SCAN", "program": "dft", "energy_above_hull_meV_per_atom": 129, "magnetic_order": "none"}, "notes_on_the_results": {"notes": ["By Löwdin's projections, Al1's p orbital along the axis of Vzz holds 0.78 electrons, and the two across it 0.74 each on average; Al2's p orbital along the axis of Vzz holds 0.61 electrons, and the two across it 0.75 each on average. These counts move charge from anions to cations, so they compare only between sites with like neighbours, and to about 0.03 electron. In our tests an imbalance of under 0.2 electron followed the gradient poorly.", "At Sr and Co, a coarser mesh of k-points may change the gradient by up to a quarter, or by 0.04 × 10²¹ V/m² where it is small."]}, "run_times": {"this_property": ["r²SCAN single point with electric field gradients (8 atoms, 2,700 k-points): 11 s on 16 vCPUs (AMD EPYC).", "r²SCAN single point with electric field gradients (8 atoms, 1,210 k-points): 14 s on 4 vCPUs (AMD EPYC).", "r²SCAN single point (8 atoms, 576 k-points): 13 s on 4 vCPUs (AMD EPYC).", "Together these used 4.7 vCPU-minutes."]}}